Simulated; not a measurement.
{"film": "amorphous In–Ga–Zn oxide (In:Ga:Zn = 1:1:4)", "defect": "one H in an oxygen vacancy", "series": "Single H atoms in oxygen vacancies in amorphous In–Ga–Zn oxide (In:Ga:Zn = 1:1:4), from site to site", "method": "Plane-wave PAW DFT in our DFT code, at the one k-point (¼, ¼, ¼) and at the film's own fixed lattice. r²SCAN found the structures, with the middle of a smooth cutoff at 330 eV in the searches and then at 540 eV. HSE06, DD-PBE0 and HISS are single points at those structures, at 510 eV. DD-PBE0 has 1/ε∞ = 0.272 of exact exchange, by the film's calculated ε∞, and HISS is a double range-separated hybrid. An even number of electrons was relaxed without spin, and then tested for a lower magnetic state in r²SCAN, but in the hybrids only at saddles with a narrow gap. \"HSE06, relaxed\" is no single point, but has each structure converged again in HSE06. At each charge DFT relaxed starting structures about the site, and for a full shell that stayed there a learned potential proposed more. The lowest form at the site was taken, which needn't be the lowest in the cell. Where hops were searched, it then settled, step by step, into any lower minimum that it reaches with its electrons kept, either over less than 0.2 eV or, if that minimum is no hop away, by a way no higher than its lowest hop. Values are for the settled form unless they say otherwise. Only forms with the H on metal were searched, and a hydroxyl beside trapped electrons may lie lower. Further electrons count as the defect's if a metal within 4.2 Å of the H has a good share of them, so their trap may be a new bond beside it. Some starts at −1 moved metals or an O by 1 to 3 Å to make room for one, and how fast such a form arises is unknown. The learned potential followed up only the first round of those starts, and only where that gave a new or lower form. A formation energy has the Fermi level at the conduction edge, counts O from ½O₂ and H from ½H₂ at rest, and has Kumagai and Oba's correction for a charge's images. A level (q/q′) is the Fermi level at which those charges tie. Levels are counted from the same method's conduction edge in the perfect cell, with its atoms at rest, so a negative one is in the gap and a positive one in the band. That edge is at Γ, from a 2×2×2 mesh. Electrons that spread over more than a quarter of the atoms are the band's, and give no value. Atoms' shares and charges, lengths and harmonic wavenumbers are r²SCAN's. A free energy adds the ideal gas and three modes for each atom that comes or goes, and no other change in the film's vibrations or edges. To see whether the glass itself had relaxed, each full shell's form was undone, with any missing O put back in the best of up to 25 holes. A form one hop away wasn't, and may include such a gain. It's the end of one of the lowest few hops, and others may end lower. In, Ga and Zn count as bonded to O within 2.65, 2.35 and 2.5 Å, and to H within 2.45, 2.2 and 2.25. A bond to O is broken or made if it passes that by 0.15 Å on both sides. Coordinates are in Å from the O, the vacant site, the H or the middle of two H.", "film's_making": "The film is modelled by 6 cubic, periodic and stoichiometric cells of 156 atoms, with no surface and no hydrogen of their own. A learned potential cooled each from a melt, at 10 K/ps from 1,900 to 700 K, at no pressure. 2 more of this film's cells were dropped for beginning to crystallise. r²SCAN relaxed the cells to zero pressure, though a cube keeps a shear stress of about 1 GPa, and aged them: it put a vacancy (neutral, and +2) or a proton at each O, or a hydride beside each metal atom, relaxed, undid that and relaxed again, and kept any form that was over 0.04 eV lower with no O–O or metal–metal bond. A wider search can still find lower ones. A sputtered or ALD film isn't made so, and its structure may differ.", "known_errors": "At 34 sites r²SCAN's search was repeated with twice the effort and another seed. Of their 60 forms, 49 kept their energy within 0.05 eV. Seven came out lower, by up to 0.4 eV (about 30% of r²SCAN's gap), and four higher, by up to 0.75. Forms in five compositions were relaxed again in cells eight times as large, in r²SCAN at the lower cutoff and with no new search. Some bare vacancies then gave their electrons to the band, and fell by 0.4 to 1.5 eV (30% of r²SCAN's gap or more), so the small cell can hold forms that a film wouldn't. They were all three neutral ones whose filled level lay within 0.3 eV of the conduction edge, three of 13 from there to 0.7, and seven of nine at +1 within 0.6, but none of 13 deeper forms. With electrons kept at the defect, 39 levels moved by 0.05 eV (root mean square; 4% of that gap), and 81 formation energies by 0.06, but 20 others, in which more than five atoms move over 0.5 Å, by 0.18 (15%). At the same structures, 16 r²SCAN levels differed in VASP by 0.04 eV, and 40 formation energies by 0.07 (root mean squares; 3 and 5% of the gap). From each method's conduction edge, 29 levels lay on average 0.57 eV higher in r²SCAN than in the RPA with G₀W₀'s edge, and 0.40 higher in HSE06 (19 and 14% of G₀W₀'s gap). DD-PBE0's and HISS's differed from the RPA's by 2 and 5% of it (root mean squares), though their gaps are 17% wider. Those tests were made before starts that rearrange the film were added at −1. With about twice the starts, that form's energy then stayed within 0.05 eV at 11 of 16 sites, fell at two, by up to 0.7 eV (about half of r²SCAN's gap), and rose at three, by up to 0.5. In cells eight times as large, 20 forms with two electrons trapped beside one H were relaxed again too. Five of the nine whose filled level lay over r²SCAN's conduction edge or within 0.3 eV of it gave them to the band, but none of 11 deeper ones. With their electrons kept, their levels moved by 0.05 eV (root mean square; 3% of r²SCAN's gap). ", "lab_check": "We found no measured thermodynamic level or formation energy of this defect in an amorphous film, so those and their trends with composition are unchecked. In crystalline ZnO, r²SCAN makes H on an O site a shallow donor, as is observed. Five of hydrogen's harmonic wavenumbers in crystalline ZnO and In₂O₃ were 5.3% from measured ones in r²SCAN (root mean square, with the stretches' anharmonicity taken out), which just misses our bar of 5%. This defect's two were 8% low and 5% high. HSE06's gap of amorphous InGaZnO₄ is 21% under measured ones, and DD-PBE0's and HISS's are 8 to 9% over.", "cell": {"atoms": "In12 Ga12 Zn48 O84", "side_Å": 12.52, "film's_density_g/cm³": 5.7}, "site": "cell 4, site 118 (GaZn2), an O that was chosen at random, apart from its cell's others", "that_O_in_the_perfect_film": {"its_metals_(and_how_many_O_each_has)": "Ga at 1.82 Å (4 O), Zn at 1.89 Å (4 O), Zn at 1.92 Å (4 O)", "Bader_charge_e": -1.29, "electron's_potential_energy_over_the_mean_at_O_eV": 0.26, "atoms_within_3.5_Å_xyz": "O 0.00 0.00 0.00; Ga 0.35 -1.65 0.69; Zn 1.62 0.62 -0.75; Zn -1.61 0.99 -0.34; O -2.76 -0.61 -0.59; O 2.00 -1.63 1.44; O 0.45 -3.03 -0.58; O -0.90 -2.46 1.75; O 1.41 2.48 -1.39; O 2.19 -0.65 -2.30; Zn 1.09 -2.28 -2.22; O 3.40 0.75 0.00"}, "cell's_gap_eV": {"r²SCAN": 1.25, "HSE06": 2.41, "DD-PBE0": 3.32, "HISS": 3.31, "HSE06, relaxed": 2.46}, "calculated_static_permittivity_in_the_correction": 12.2, "charges": [{"charge": "+1", "starting_structures": "26", "hydrogen_is": "H on metal", "hydrogen": [{"nearest_O_Å": 2.79, "its_metals": "Ga at 1.71 Å (3 O), Zn at 1.74 Å (3 O)", "Bader_charge_e": -0.45}], "from_the_chosen_site_Å": 0.28, "film's_change": {"furthest_move": "Zn by 0.60 Å", "move_over_0.5_Å": "1 Zn", "bonds_broken": "1 Zn–O", "bonds_made": "1 Zn–O"}, "atoms_within_3.5_Å_xyz": "H 0.00 0.00 0.00; Ga 0.28 -1.54 0.69; Zn 1.41 0.71 -0.73; Zn -2.10 1.36 -0.47; O 1.88 -1.42 1.50; O -2.83 -0.37 -0.56; O 0.29 -2.87 -0.58; O 1.93 -0.50 -2.24; O -1.02 -2.23 1.76; O 1.17 2.57 -1.31; Zn 0.92 -2.18 -2.25; O 3.16 0.90 0.05", "H's_wavenumbers_cm⁻¹": [1370, 1055, 619], "of_which_the_images'_correction_in_r²SCAN_eV": 0.13, "to_add_for_a_free_energy_eV": {"for its H, against 0.05 bar of H₂": {"100 °C": 0.3, "250 °C": 0.43}, "note": "Those two gases can't be in equilibrium together. In H₂, water sets a far lower potential for O, which wasn't calculated."}}, {"charge": "0", "starting_structures": "10, of which 6 gave electrons to the conduction band", "hydrogen_is": "H on metal", "hydrogen": [{"nearest_O_Å": 2.781, "its_metals": "Ga at 1.68 Å (3 O), Zn at 1.75 Å (3 O)", "Bader_charge_e": -0.47}], "trapped_electrons": {"of_the_highest_filled_level": "In with 3 O has 33% (and gains 0.57 e)"}, "film's_change": {"furthest_move": "In by 1.94 Å", "move_over_0.5_Å": "1 In, 2 Zn and 1 O", "bonds_broken": "2 In–O and 2 Zn–O", "bonds_made": "1 Zn–O"}, "trapped_electrons'_Kohn–Sham_level_eV": {"r²SCAN": -0.06, "HSE06": -0.61, "DD-PBE0": -1.43, "HISS": -1.13, "HSE06, relaxed": -0.71}}, {"charge": "−1", "starting_structures": "63, of which 28 gave electrons to the conduction band, 11 were passed over, as undoing such a form left the glass itself lower, 3 went to another place or bonding and 3 trapped their charge elsewhere in the film", "hydrogen_is": "H on metal", "hydrogen": [{"nearest_O_Å": 2.57, "its_metals": "Zn at 1.59 Å (3 O), Zn at 1.90 Å (3 O)", "Bader_charge_e": -0.43}], "trapped_electrons": {"of_the_highest_filled_level": "Ga with 3 O has 21% (and gains 0.80 e), Zn with 3 O has 14% (and gains 0.36 e)", "closest_of_those_metals": "Ga–Zn at 2.46 Å, against 2.97 in the perfect film"}, "from_the_chosen_site_Å": 1.4, "film's_change": {"furthest_move": "Zn by 0.67 Å", "move_over_0.5_Å": "1 Zn", "bonds_broken": "1 Zn–O", "bonds_made": "1 Zn–O"}, "atoms_within_3.5_Å_xyz": "H 0.00 0.00 0.00; Zn -1.44 -0.11 -0.65; Zn 1.40 -0.87 -0.95; Zn 1.38 2.04 -0.07; O 1.52 1.02 -1.81; O 2.00 1.11 1.63; O -2.67 1.00 0.43; O -0.21 2.81 0.63; O -1.86 1.08 -2.19; Ga 0.70 -3.02 0.03; Zn -0.08 1.21 -2.94; O -2.51 -1.75 -0.96; In -1.65 2.05 1.90; O 3.31 -0.65 -0.36; O -0.91 0.65 3.23", "H's_wavenumbers_cm⁻¹": [1608, 777, 601], "trapped_electrons'_Kohn–Sham_level_eV": {"r²SCAN": 0.32, "HSE06": -0.25, "DD-PBE0": -1.06, "HSE06, relaxed": -0.37}, "of_which_the_images'_correction_in_r²SCAN_eV": 0.1, "to_add_for_a_free_energy_eV": {"for its H, against 0.05 bar of H₂": {"100 °C": 0.3}, "note": "Those two gases can't be in equilibrium together. In H₂, water sets a far lower potential for O, which wasn't calculated."}}], "stable_charge_at_the_conduction_edge,_before_any_hop": {"r²SCAN": "+1", "HSE06": "+1", "DD-PBE0": "+1", "HISS": "+1", "HSE06, relaxed": "+1"}, "those_methods_agree_on_it": true, "formation_energy_of_this_site's_vacancy_with_no_H,_before_any_settling_elsewhere,_by_charge_eV": {"+2": {"r²SCAN": 3.98, "HSE06": 4.43, "HISS": 5.72, "HSE06, relaxed": 4.46}, "0": {"r²SCAN": 3.85, "HSE06": 3.77, "DD-PBE0": 3.83, "HISS": 4.28, "HSE06, relaxed": 3.76}}, "energy_of_filling_it_from_H₂,_for_each_H,_with_electrons_at_the_conduction_edge_eV": {"from charge 0 to +1": {"HSE06": -0.31, "DD-PBE0": 0.04, "HISS": -0.2, "HSE06, relaxed": -0.29}, "from charge +2 to +1": {"r²SCAN": -0.66, "HSE06": -0.97, "DD-PBE0": -1.41, "HISS": -1.64, "HSE06, relaxed": -0.98}}, "notes": ["At charge 0, in r²SCAN, the highest filled level lies over the conduction edge or within 0.6 eV of it, so in a larger cell the band may take its electrons.", "At charge −1, in r²SCAN and HSE06, the highest filled level lies over the conduction edge or within 0.3 eV of it, so in a larger cell the band may take its electrons.", "At charge −1, a start whose charge was trapped further off, and so doesn't count as this defect's, lay 0.9 eV lower in the search.", "At charge −1, a start in which the vacancy or its H went to another place or bonding lay 0.5 eV lower in the search."], "note_on_the_runs": "A run of rough relaxations has up to four, with the time of all and the steps of the longest.", "run_times": ["rough r²SCAN relaxations of a search, in our DFT code, 13 runs (156 atoms): 48 to 280 s each on 8 vCPUs (AMD EPYC).", "relaxations with a learned potential, and not DFT, 2 runs (156 atoms): 5 to 7 s each on one shared H100.", "rough r²SCAN relaxations of a search, in our DFT code, 46 runs (156 atoms): 77 to 1,335 s each on 4 vCPUs (AMD EPYC, Intel Xeon).", "r²SCAN relaxation and single point, in our DFT code, 5 runs (156 atoms): 141 to 397 s each on 8 vCPUs (AMD EPYC).", "single points in HSE06, DD-PBE0, HISS, with the search for lower states, in our DFT code, 2 runs (156 atoms): 35 to 57 s each on one H200.", "HSE06 relaxation and single point, in our DFT code, 2 runs (156 atoms): 20 to 25 s each on one H200.", "r²SCAN force constants by finite differences, in our DFT code, 3 runs (156 atoms): 188 to 222 s each on 8 vCPUs (AMD EPYC).", "single points in HSE06, DD-PBE0, HISS, with the search for lower states, in our DFT code, 2 runs (156 atoms): 45 to 124 s each on one H100.", "HSE06 relaxation and single point, in our DFT code, 2 runs (156 atoms): 25 to 61 s each on one H100.", "the molecule O₂ in each method, in our DFT code (2 atoms): 50 s on one H200.", "the molecule H₂ in each method, in our DFT code (2 atoms): 51 s on one H200.", "rough r²SCAN relaxations of a search, in our DFT code (156 atoms): 9 s on one H200.", "r²SCAN relaxation and single point, in our DFT code (156 atoms): 16 s on one H200.", "single points in r²SCAN, HSE06, DD-PBE0, HISS, with the search for lower states, in our DFT code (156 atoms): 97 s on one H200.", "single points in HSE06, with the search for lower states, in our DFT code (156 atoms): 31 s on one H200."]}